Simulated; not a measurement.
{"formula": "Na2(SH)Br", "space_group": "P2_1/m", "property": "Bader charges", "method": {"name": "r²SCAN, with Bader's analysis of the density", "program": "our DFT code", "known_error": "In our tests on over 100 crystals, our DFT code's and VASP's mean charges of an element differed by 0.01 e in the median, and by about 0.3 e at most, in perchlorates, where our DFT code's match a calculation with all the electrons."}, "notes": ["A Bader charge is not an oxidation state: in a salt it's usually smaller, and in an alloy it also counts how the atoms share the space.", "Our own script averages the atoms' charges, and gives any maximum of the density on a bond between two like atoms of a non-metal or metalloid to those atoms.", "The remaining notes are on the crystal's structure and ground state.", "The gap in r²SCAN is typically 20 to 30% too narrow, by our tests."], "values": {"mean_charges_e": {"Na": 0.87, "H": -0.11, "S": -0.76, "Br": -0.87}, "mean_basin_volumes_Å3": {"Na": 9.7, "H": 6.3, "S": 36.1, "Br": 42.1}}, "structure": {"cell": {"a": 5.958, "b": 4.324, "c": 8.11, "beta": 96.34}, "sites": [["Na", "2e", 0.2146, 0.25, 0.3639], ["Na", "2e", 0.2643, 0.25, 0.8943], ["H", "2e", 0.6212, 0.25, 0.7403], ["S", "2e", 0.7697, 0.25, 0.8779], ["Br", "2e", 0.7278, 0.25, 0.3748]], "relaxed_in": "r²SCAN", "starting_structure": "a calculated one from the Alexandria database"}, "ground_state": {"method": "r²SCAN", "program": "our DFT code", "energy_above_hull_meV_per_atom": 5, "magnetic_order": "none"}, "run_times": {"this_property": ["Our DFT code, r²SCAN single point with Bader charges (10 atoms, 200 k-points): 22 s on 4 vCPUs (Intel Xeon)."]}}